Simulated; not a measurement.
{"formula": "Sr6HoSc(BO3)6", "space_group": "R-3", "property": "phonon spectrum", "method": {"name": "harmonic phonons by finite displacements in r²SCAN", "program": "Our DFT code for the forces and phonopy 4.13 for the interpolation, with our own scripts for the force constants and sums", "known_error": "In our tests of r²SCAN on insulators without moments, the highest optical frequency at Γ, without any longitudinal shift, was typically 1.3% from the measured one (91 crystals) and the entropy at 298 K 1.2% (62), with nine in ten within about 6 and 4%, but one soft polar mode was 30% too low."}, "notes": ["The force constants are from frozen waves at 4 distinct wavevectors, on a superlattice that is at least 15 Å across.", "The LO–TO splitting is from Born charges and ε∞ found by perturbation theory in our DFT code with r²SCAN.", "The optical frequencies at Γ are without the shift of the longitudinal modes.", "The sums over the modes are given whether or not the crystal survives to each temperature, and leave out anharmonicity and thermal expansion.", "The sums also lack the part of the 4f electrons that are held in the core.", "An instability between the calculated wavevectors could be missed, as could a weak one to a uniform strain.", "The Debye temperature is that of a Debye spectrum with the same mean frequency, and can lie far from the usual one, which rests on the sound waves.", "The dispersion's lines are in the reciprocal axes of the conventional cell, and run from Γ up to the wave that doubles the primitive cell. A point with * is interpolated, which is least sure for the lowest branches, and can make a real mode imaginary. At ζ = 0 the longitudinal modes have their shift for that direction. Only the lowest and the highest modes are listed, and … stands for the rest.", "Wavevectors q are in the reciprocal axes of the conventional cell. After ≡ comes the shortest equivalent one.", "Our tests of these vibrations against measurement had no crystal with a partly filled 4f shell in the core.", "The remaining notes are on the crystal's structure and ground state.", "Ho is calculated as trivalent, with its 4f electrons held in the core, so their moment and levels are left out. Its PAW file is pslibrary's, regenerated with an added f projector that was set by agreement with VASP.", "The gap in r²SCAN is usually too narrow, but the 4f levels that are left out, above all Pr's and Tb's, can really lie inside a wide gap, and make the real one narrower still."], "structure": {"cell": {"a": 12.239, "c": 9.258}, "sites": [["Sr", "18f", 0.0425, 0.4698, 0.3092], ["Ho", "3a", 0, 0, 0], ["Sc", "3b", 0, 0, 0.5], ["B", "18f", 0.0574, 0.1965, 0.2379], ["O", "18f", 0.003, 0.2631, 0.1893], ["O", "18f", 0.0375, 0.8744, 0.1462], ["O", "18f", 0.0499, 0.164, 0.3825]], "relaxed_in": "r²SCAN", "starting_structure": "a calculated one from the Open Quantum Materials Database"}, "values": {"has_imaginary_modes": false, "highest_frequency_cm-1": 1361, "optical_frequencies_at_gamma_cm-1": [88, 94, 94, 96, 102, 102, 104, 108, 111, 111, 133, 133, 138, 142, 142, 142, 153, 162, 162, 162, 165, 165, 186, 186, 187, 187, 188, 200, 200, 208, 208, 208, 228, 228, 228, 233, 233, 236, 243, 263, 268, 276, 276, 281, 281, 295, 295, 323, 323, 341, 347, 347, 347, 354, 371, 371, 430, 580, 580, 581, 581, 581, 589, 597, 606, 606, 610, 614, 614, 749, 749, 754, 766, 766, 771, 931, 936, 936, 937, 937, 947, 1195, 1200, 1200, 1222, 1222, 1292, 1299, 1299, 1303, 1303, 1316, 1320], "highest_longitudinal_frequency_at_gamma_cm-1": 1355, "frequencies_at_zone_boundary_cm-1": {"q = (1/2, 0, 1/2)": [64, 68, 76, 76, 87, 88, 92, 100, 106, 110, 110, 116, 119, 123, 133, 134, 138, 140, 141, 150, 152, 156, 162, 162, 171, 175, 180, 191, 192, 195, 199, 203, 204, 209, 217, 217, 221, 228, 237, 238, 246, 254, 256, 263, 268, 279, 286, 293, 297, 307, 318, 338, 346, 347, 350, 363, 373, 381, 384, 429, 577, 577, 580, 584, 585, 589, 598, 601, 609, 613, 615, 617, 749, 753, 759, 766, 769, 770, 931, 934, 936, 937, 940, 945, 1204, 1212, 1212, 1217, 1256, 1262, 1284, 1300, 1308, 1322, 1332, 1356], "q = (0, 1/2, 1) ≡ (1/2, 1/2, 0)": [65, 75, 76, 81, 87, 87, 91, 99, 103, 105, 109, 113, 115, 125, 127, 135, 136, 139, 144, 146, 153, 159, 165, 168, 169, 170, 172, 179, 191, 199, 203, 208, 209, 213, 218, 225, 225, 229, 230, 241, 250, 251, 255, 260, 269, 272, 284, 288, 308, 314, 317, 328, 335, 347, 351, 359, 368, 375, 410, 429, 577, 578, 582, 584, 585, 592, 601, 605, 606, 606, 614, 617, 749, 751, 761, 766, 770, 774, 932, 934, 937, 938, 941, 945, 1196, 1203, 1205, 1215, 1221, 1279, 1292, 1297, 1303, 1330, 1336, 1355], "q = (0, 0, 3/2) ≡ (0, 1, 1/2)": [70, 70, 76, 76, 78, 94, 102, 102, 102, 103, 103, 103, 115, 115, 127, 127, 138, 142, 146, 146, 154, 154, 158, 165, 178, 185, 185, 186, 186, 189, 201, 201, 213, 213, 221, 227, 227, 228, 228, 235, 238, 240, 253, 273, 273, 274, 274, 307, 307, 308, 336, 336, 341, 346, 347, 347, 367, 386, 386, 437, 579, 579, 584, 584, 590, 592, 599, 599, 608, 610, 610, 619, 749, 749, 757, 771, 771, 771, 932, 932, 933, 942, 942, 943, 1208, 1208, 1212, 1212, 1229, 1243, 1293, 1293, 1315, 1337, 1337, 1349]}, "dispersion_cm-1": {"(ζ, 0, 0)": {"ζ = 0": [0, 0, 0, 88, 94, 96, 96, 102, 102, 104, 108, 111, 112, 133, 133, 138, 142, 142, 151, "…", 1299, 1303, 1303, 1316, 1320, 1355], "ζ = 3/4*": [64, 72, 79, 82, 89, 93, 96, 99, 100, 103, 104, 112, 117, 121, 126, "…", 1292, 1309, 1328, 1336, 1356], "ζ = 3/2": [65, 75, 76, 81, 87, 87, 91, 99, 103, 105, 109, 113, 115, 125, 127, "…", 1297, 1303, 1330, 1336, 1355]}, "(ζ, ζ, 0)": {"ζ = 0": [0, 0, 0, 88, 94, 96, 96, 102, 102, 104, 108, 111, 112, 133, 133, 138, 142, 142, 151, "…", 1299, 1303, 1303, 1316, 1320, 1355], "ζ = 1/3*": [51, 56, 78, 86, 87, 93, 95, 98, 101, 105, 108, 112, 115, 119, 126, "…", 1298, 1302, 1326, 1338, 1353], "ζ = 1/2": [65, 75, 76, 81, 87, 87, 91, 99, 103, 105, 109, 113, 115, 125, 127, "…", 1297, 1303, 1330, 1336, 1355]}, "(0, 0, ζ)": {"ζ = 0": [0, 0, 0, 88, 94, 94, 96, 102, 102, 108, 110, 111, 111, 133, 133, 138, 142, 142, 147, 153, 162, 162, 165, 165, "…", 1297, 1299, 1299, 1303, 1303, 1320, 1345], "ζ = 3/4*": [74, 74, 84, 85, 86, 86, 90, 90, 94, 109, 109, 113, 127, 127, 134, 137, 137, 139, 145, 150, 150, 154, "…", 1287, 1287, 1294, 1307, 1328, 1328, 1361], "ζ = 3/2": [70, 70, 76, 76, 78, 93, 101, 101, 102, 103, 103, 103, 115, 115, 127, 127, 138, 142, 146, 146, 154, 154, 158, 165, "…", 1243, 1293, 1293, 1315, 1337, 1337, 1349]}}, "density_of_states": {"bin_width_cm-1": 100, "percent_of_modes": [8, 23, 19, 11, 2, 7, 5, 6, 0, 6, 0, 0, 8, 4]}, "mean_frequency_cm-1": 469, "mean_frequency_by_element_cm-1": {"Sr": 134, "Ho": 132, "Sc": 306, "B": 901, "O": 465}, "debye_temperature_of_the_mean_frequency_K": 900, "widest_gap_cm-1": 248, "branch_groups": [{"branches": 60, "range_cm-1": [0, 437], "kinetic_energy_percent": {"O": 55, "Sr": 30}}, {"branches": 12, "range_cm-1": [576, 622], "kinetic_energy_percent": {"O": 90}}, {"branches": 6, "range_cm-1": [749, 774], "kinetic_energy_percent": {"B": 77, "O": 23}}, {"branches": 6, "range_cm-1": [931, 947], "kinetic_energy_percent": {"O": 99}}, {"branches": 11, "range_cm-1": [1195, 1339], "kinetic_energy_percent": {"B": 74, "O": 26}}, {"branches": 1, "range_cm-1": [1345, 1361], "kinetic_energy_percent": {"B": 70, "O": 29}}], "zero_point_energy_meV_per_atom": 87.2, "vibrational_free_energy_meV_per_atom": {"50 K": 87, "100 K": 85, "200 K": 76, "298 K": 59, "600 K": -24, "1000 K": -185}, "vibrational_entropy_J_per_K_mol_atoms": {"50 K": 1.4, "100 K": 5.3, "200 K": 13.0, "298 K": 19.2, "600 K": 32.7, "1000 K": 44.3}, "isochoric_heat_capacity_J_per_K_mol_atoms": {"50 K": 3.3, "100 K": 8.3, "200 K": 13.9, "298 K": 17.0, "600 K": 21.6, "1000 K": 23.5}, "isochoric_specific_heat_at_298_K_J_per_g_K": 0.499, "mean_on_site_force_constant_N_per_m": {"Sr": 113, "Ho": 238, "Sc": 295, "B": 621, "O": 300}, "rms_displacement_along_one_axis_at_298_K_Å": {"Sr": 0.086, "Ho": 0.072, "Sc": 0.069, "B": 0.078, "O": 0.096}, "rms_displacement_along_one_axis_at_0_K_Å": {"Sr": 0.041, "Ho": 0.032, "Sc": 0.04, "B": 0.053, "O": 0.06}, "rms_displacement_by_axis_at_298_K_Å": {"Sr": {"c": 0.084, "perpendicular to c": 0.087}, "Ho": {"c": 0.068, "perpendicular to c": 0.074}, "Sc": {"c": 0.065, "perpendicular to c": 0.071}, "B": {"c": 0.076, "perpendicular to c": 0.079}, "O": {"c": 0.089, "perpendicular to c": 0.099}}}, "ground_state": {"method": "r²SCAN", "program": "our DFT code", "energy_above_hull_meV_per_atom": 0, "magnetic_order_without_4f_moments": "none"}, "notes_on_the_results": {"notes": ["The zone's boundary is listed only where a wave doubles the cell. The softest mode there has 71% of its kinetic energy on Sr and 20% on O."]}, "run_times": {"this_property": ["Our DFT code, r²SCAN single point (32 atoms, 32 k-points): 28 s on 4 vCPUs (AMD EPYC).", "Our DFT code, r²SCAN single point, 149 runs: from 8 s (32 atoms, 32 k-points) to 30 s (64 atoms, 16 k-points) on 16 vCPUs, summing to 51 min.", "Our DFT code, r²SCAN DFPT permittivity and Born charges with their ground state (32 atoms, 3×3×3 k-mesh): 2.0 min on 16 vCPUs (AMD EPYC).", "phonopy, phonon spectrum and thermal properties from given force constants (32 atoms): 9 s on 4 vCPUs (AMD EPYC).", "phonopy, phonon density of states from given force constants (32 atoms): 5 s on 4 vCPUs (AMD EPYC).", "phonopy, phonon dispersion from given force constants (32 atoms): 3 s on 4 vCPUs (AMD EPYC).", "Together these used 14 vCPU-hours."]}}